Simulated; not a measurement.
{"material": "amorphous Sb₄₆Ge₁₃Se₄₁", "nominal_atomic_percent": {"Ge": 13.0, "Sb": 46.0, "Se": 41.0}, "how_its_cells_were_made": "A learned potential (a NEP) cooled 6 melts of about 100 atoms (starting temperature 1200 K) at 0.7 K/ps, under 0.3 GPa, and another, PET-MAD, annealed them. VASP, in r²SCAN+rVV10 without spin, then relaxed each glass's atoms and volume at 0 K. The melts were cooled under a load, which was chosen to bring six trial glasses near their measured densities. So fast a quench leaves more disorder than a real glass has, and the composition may really crystallise or unmix.", "cell": "Number 6 of 6. One cell's values scatter about the glass's.", "atoms_in_the_cell": {"Ge": 13, "Sb": 46, "Se": 41}, "structure": {"method": "A learned potential's quench, last relaxed in r²SCAN+rVV10 by our DFT code.", "cubic_cell_side_angstrom": 14.544, "positions_angstrom": {"Ge": [[8.06, 6.11, 3.98], [5.54, 6.52, 1.18], [3.09, 14.27, 2.43], [3.26, 8.12, 3.12], [1.79, 1.09, 8.3], [5.1, 13.35, 8.97], [12.65, 12.9, 7.24], [9.66, 13.42, 9.28], [12.52, 5.06, 7.63], [6.25, 7.32, 5.31], [4.41, 7.14, 13.56], [6.38, 11.98, 11.79], [5.1, 9.05, 9.8]], "Sb": [[14.27, 8.59, 8.97], [1.13, 11.22, 14.18], [3.06, 2.24, 5.13], [12.28, 1.06, 7.19], [13.16, 6.41, 3.58], [14.21, 6.16, 10.6], [10.4, 12.95, 2.25], [12.24, 10.37, 4.12], [7.03, 14.44, 1.08], [9.13, 1.1, 7.78], [3.94, 5.09, 10.38], [1.29, 4.46, 5.7], [10.22, 11.91, 12.77], [4.31, 6.04, 6.76], [9.55, 3.45, 9.45], [13.74, 0.83, 9.63], [4.21, 2.0, 13.98], [3.0, 13.15, 11.79], [11.4, 14.08, 11.27], [11.97, 5.64, 1.08], [9.9, 5.74, 7.66], [7.44, 4.73, 1.76], [4.73, 9.72, 12.48], [11.36, 6.97, 10.81], [8.6, 11.21, 10.49], [0.38, 7.24, 13.19], [9.28, 4.19, 5.39], [2.13, 12.6, 5.15], [5.25, 10.01, 7.35], [7.23, 7.5, 10.31], [11.32, 3.15, 12.96], [6.42, 2.18, 8.33], [3.06, 7.51, 9.03], [12.34, 3.45, 10.09], [8.43, 14.04, 5.21], [13.08, 3.5, 5.44], [6.71, 8.95, 1.65], [12.88, 1.96, 2.22], [14.36, 8.98, 2.72], [11.31, 7.84, 5.29], [0.67, 1.3, 14.29], [9.29, 6.52, 0.4], [6.52, 3.36, 5.71], [3.3, 1.44, 11.27], [4.86, 10.89, 0.7], [12.57, 10.47, 12.03]], "Se": [[7.46, 8.79, 6.78], [7.33, 9.03, 12.63], [11.68, 9.16, 9.36], [6.13, 5.38, 8.51], [6.07, 14.35, 10.91], [13.79, 12.56, 9.28], [1.13, 0.53, 5.86], [12.78, 0.45, 14.5], [5.96, 5.77, 11.93], [7.07, 1.43, 4.02], [6.75, 1.79, 13.78], [0.98, 2.49, 12.02], [1.06, 13.03, 2.8], [2.77, 8.74, 0.93], [10.85, 0.0, 4.29], [9.46, 5.0, 12.76], [11.76, 8.21, 13.08], [4.44, 13.36, 4.12], [1.72, 3.6, 8.15], [10.45, 12.03, 7.43], [9.67, 1.38, 11.98], [5.34, 9.21, 3.89], [2.74, 2.05, 2.6], [1.64, 8.83, 4.69], [3.98, 5.87, 2.95], [9.38, 8.05, 3.48], [7.1, 12.15, 14.2], [1.4, 9.42, 12.19], [3.01, 12.27, 9.28], [2.59, 5.64, 12.96], [13.85, 11.22, 5.96], [9.52, 0.32, 0.73], [0.5, 13.15, 12.42], [4.58, 0.52, 7.43], [8.11, 12.21, 3.16], [10.8, 3.5, 1.95], [6.71, 12.11, 7.77], [3.89, 14.01, 0.2], [14.47, 3.56, 0.95], [13.22, 10.84, 0.15], [13.94, 6.99, 6.9]]}}, "density": {"method": "The volume that VASP's r²SCAN+rVV10 gave after the learned potential's quench.", "known_error": "It was about 4% under the measured density in 32 chalcogenide glasses and films.", "g_per_cm3": 5.28}, "thermal_conductivity": {"method": "Calculated by the harmonic theory of Allen and Feldman, in r²SCAN+rVV10 without spin, by our plane-wave PAW DFT code. That relaxed the cell's atoms again at its volume, to 0.003 eV/Å, and found its force constants by perturbation theory, at 300 eV and Γ. They were interpolated to 4×4×4 wavevectors. The long-ranged forces of the Born charges are left out in this cell, where the filled and empty levels at that k-point, which may be a defect's, lie within 0.5 eV, and the levels there are smeared by 0.05 eV. A mode's diffusivity sums its couplings to the others by the heat flux, and we gave that sum's delta function a Gaussian's standard deviation of 0.35 meV, which is four spacings of the lower half of the modes. The modes have Bose–Einstein statistics, and the structure is frozen at every temperature. Anharmonicity, the long free paths of sound waves, any electrons' heat and a film's interfaces are left out.", "known_error": "It usually reads low, and it failed its check on changes. For about 35 chalcogenide glasses and films at room temperature, it gave a median of about 0.75 of the measured value, and 0.6 to 1.15 for eight in ten. Most bulk selenides read about 0.7, as did Ge₂Sb₂Te₅, the best-measured film, while one laboratory's films and two Te-rich glasses mostly read high. It followed the changes among bulk Ge–Ga–Se glasses, but among like tellurides it did worse than assuming none. Other temperatures are unchecked, and many such glasses soften or crystallise below 600 K.", "cautions": ["Some of these results are doubtful; see the notes after them."], "at_300_k_w_per_m_k": 0.135, "along_x_y_and_z_at_300_k_w_per_m_k": [0.137, 0.117, 0.149], "by_temperature_w_per_m_k": {"100 K": 0.125, "150 K": 0.131, "200 K": 0.133, "250 K": 0.134, "300 K": 0.135, "400 K": 0.135, "500 K": 0.135, "600 K": 0.136}, "notes_on_the_results": {"cautions": ["In this cell, some interpolated modes away from Γ are imaginary, and are left out."]}}, "run_times": ["r²SCAN+rVV10 relaxation, perturbation theory and Allen–Feldman sums in our DFT code (100 atoms): 1,156 s on 16 vCPUs (AMD EPYC)."]}